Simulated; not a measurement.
{"formula": "Pd4Ag2Au3", "space_group": "C2/m", "property": "optical response and colour of a metal", "method": {"name": "r²SCAN", "program": "dft", "known_error": "In our tests on 21 metals, its reflectance near 633 nm missed the measured one by 4 percentage points in the median, but by 19 to 28 in copper, TiN and AuAl₂, and in an earlier test by 38 in VN."}, "notes": ["The spectrum is that of independent particles, without local fields or spin–orbit coupling. The free electrons' damping isn't calculated, but taken as 0.1 eV. The transitions between bands are smeared by 0.1 eV, and their lifetimes, which would smooth peaks and dips, are left out.", "A reflectance is a flat surface's at normal incidence, and the colour is that of its mirror reflection in daylight. They and ε are means over polarisations. The film is free-standing and has that mean ε, and the sunlight is AM1.5G. The sphere is far smaller than the wavelength, and a value for a range is a mean over photon energy.", "r²SCAN puts the filled d bands of Ag and Au too high, so any transitions from them begin too low, in a true metal by some tenths of an eV.", "The lowest plasmon is taken as the first energy at which ε₁ rises through zero with an ε₂ under 2, or under 5 if that zero is sharp."], "structure": {"cell": {"a": 12.134, "b": 4.004, "c": 6.351, "beta": 108.79}, "sites": [["Pd", "4i", 0.2222, 0, 0.337], ["Pd", "4i", 0.4432, 0, 0.6652], ["Ag", "4i", 0.3336, 0, 0.999], ["Au", "2a", 0, 0, 0], ["Au", "4i", 0.1123, 0, 0.662]], "relaxed_in": "r²SCAN", "starting_structure": "a calculated one from the Open Quantum Materials Database"}, "values": {"unscreened_plasma_energy_of_free_electrons_eV": 5.68, "least_unscreened_plasma_energy_over_polarisations_eV": 5.32, "polarisation_of_plasmon_and_onset": "in the direction in which the crystal conducts best", "lowest_plasmon_eV": null, "interband_onset_eV": null, "reflectance_percent": {"450 nm": 53, "550 nm": 58, "633 nm": 61, "650 nm": 61}, "permittivity_at_633_nm": {"ε1": -7.0, "ε2": 17}, "interband_ε2": {"0.5 eV": 33, "0.75 eV": 28, "1 eV": 26, "1.25 eV": 25, "1.5 eV": 22, "2 eV": 17, "3 eV": 10, "5 eV": 4.9}, "plasmonic_quality_−ε1/ε2_at_633_nm": 0.4, "colour_CIELAB": {"L*": 81, "a*": 1, "b*": 4, "C*": 4}, "sunlight_absorbed_by_an_opaque_piece_percent": 36, "daylight_through_a_10_nm_film_percent": 28, "width_of_hyperbolic_range_eV": 0.0, "absorption_of_a_small_sphere_in_water_um2_per_um3": {"400 to 700 nm": 20, "700 to 1350 nm": 5.3}, "mean_interband_ε2_from_800_to_2500_nm": 26}, "ground_state": {"method": "r²SCAN", "program": "dft", "energy_above_hull_meV_per_atom": 4, "magnetic_order": "none"}, "notes_on_the_results": {"notes": ["The free electrons' plasma energy is 5.68 eV (6.0 at 25° from a, 5.8 along b and 5.3 at 44° from c). The plasmon is given for light polarised in the direction in which the crystal conducts best. That polarisation's ε₁ first rises through zero at 6.76 eV, but with an ε₂ of 3.3 that is too damped to count as a plasmon. With such a loss a zero counts only if its width is under a fifth of its energy, and this one's width is more than that energy. That polarisation has no plasmon up to 24 eV.", "For light polarised in the direction in which the crystal conducts best, the ε₂ of the transitions between bands is already over 1 at 0.3 eV, the lowest energy that is looked at, so no onset is given.", "The absorption of a small sphere of it in water has no strong, clear peak between 0.5 and 5 eV, but rises to 91 μm² per μm³ by 5 eV. The sphere's plasmon needs ε₁ near −3.5 and a small ε₂.", "From 6.52 eV to 6.77 eV, ε₁ is negative for one polarisation and positive for another. But to count as hyperbolic it has to be larger in size than ε₂ in both, and no such range is 0.05 eV wide. Within that stretch it comes nearest at 6.65 eV, where ε is −0.03 + 3.4i at 18° from a and 0.04 + 3.5i at 37° from c."]}, "run_times": {"this_property": ["r²SCAN single point with independent-particle optics (9 atoms, 432 k-points, 150 bands, k·p interpolation between the k-points): 4.3 min on 4 vCPUs (AMD EPYC)."]}}